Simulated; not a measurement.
{"formula": "RuOClF", "space_group": "Imm2", "property": "refractive index and optical absorption", "method": {"name": "r²SCAN+rVV10 by independent particles, moved to HSE06's gap, without excitons, local fields, phonons or spin–orbit coupling", "program": "dft", "known_error": "We have no test on magnets, and in our tests on 54 other crystals with direct gaps over 1.2 eV, it missed the refractive index measured below the gap by 3% on average."}, "notes": ["The onsets share the error of HSE06's gap. In our one test on a magnet of a 4d or 5d metal HSE06's gap was about 2 eV wider than the measured one, and in 44 magnetic insulators of 3d metals it missed by 0.7 eV on average.", "The remaining notes are on the crystal's structure and ground state.", "Without a U, the gap in r²SCAN+rVV10 of a compound with moments on an open d shell can be several times too narrow.", "r²SCAN+rVV10 can choose the wrong magnetic order, or give one to a crystal that really has none."], "caution": "Some of these results are doubtful; see the notes after them.", "structure": {"cell": {"a": 3.34, "b": 3.649, "c": 9.752}, "sites": [["Ru", "2a", 0, 0, 0], ["O", "2b", 0, 0.5, 0.0063], ["Cl", "2b", 0, 0.5, 0.3372], ["F", "2b", 0, 0.5, 0.6317]], "relaxed_in": "r²SCAN+rVV10", "starting_structure": "a calculated one from the Open Quantum Materials Database"}, "values": {"refractive_index_at_long_wavelengths": 3.09, "electronic_permittivity": 11.4, "refractive_index_at_589_nm": 4.59, "refractive_index_at_589_nm_by_polarisation": {"along a": 2.37, "along b": 9.31, "along c": 2.09}, "birefringence_at_long_wavelengths": 3.011, "birefringence_at_589_nm": 7.22, "abbe_number": null, "onset_of_direct_absorption_at_1_per_μm_eV": 2.27, "onset_above_band_gap_eV": 0.04, "onset_of_direct_absorption_at_10_per_μm_eV": 2.3, "direct_absorption_at_589_nm_per_μm": 0, "efficiency_of_an_ideal_solar_cell_0.5_μm_thick_by_direct_absorption_percent": 16.7}, "ground_state": {"method": "r²SCAN+rVV10", "program": "dft", "energy_above_hull_meV_per_atom": 42, "magnetic_order": "antiferromagnetic"}, "notes_on_the_results": {"notes": ["Every transition is moved up by 1.38 eV, which makes the least direct gap 2.27 eV, as in HSE06. The band gap in HSE06 is 2.22 eV, and without phonons nothing is absorbed between the two.", "The transition across r²SCAN+rVV10's least direct gap is weak: its Kane energy 2|p|²/m is 0.01 eV, as a mean over polarisations (0.00 along a, 0.00 along b and 0.04 along c). The first transition at that point whose mean Kane energy is 1 eV or more lies 0.07 eV higher. But absorption is strong just above that gap, so the transition across the least direct gap doesn't describe the edge.", "The polarisations' onsets lie close together: their spread, from where one reaches 1 per μm to where all do, is 0.04 eV.", "Up to 9 eV, the mean ε₂, smoothed by 0.1 eV, has peaks of 69 at 2.4 eV, 3.3 at 4.6 eV and 6.7 at 7.4 eV.", "The mean index doesn't rise from 656 nm to 486, where it is 3.96 and 2.98, so it has no Abbe number.", "The mean indices, the absorption, its onsets and the efficiency are from n and k averaged over the three principal polarisations, whose permittivities are the eigenvalues of the complex tensor. The electronic permittivity is the mean of those eigenvalues in the static limit, and so needn't be the mean index squared.", "Sunlight (AM1.5G) offers 10.2 mA/cm² above the band gap of 2.22 eV, of which a film 500 nm thick on a mirror, with no reflection at its front, absorbs 9.4. With only the radiative loss of a perfect absorber with that gap, a film's efficiency would be 16.7%. That is as uncertain as the absorption near the edge.", "The shift exceeds the gap that it corrects, so the strength of the absorption near the edge is uncertain. Where that absorption is strong, the index is uncertain too, even at long wavelengths. In a magnet one shift for all transitions is crude, and those within an ion's own shell, which colour many such crystals, are missing. Local fields would lower the index and the absorption most for light polarised perpendicular to its layers. In our tests on four layered semiconductors, that index less the one within the layers was 0.2 to 0.6 too high, so a large birefringence may be half the real one, and a small one many times too small or of the wrong sign.", "The remaining notes are on the crystal's structure and ground state.", "The ground state leaves out spin–orbit coupling, which is strong on Ru, and can change or remove the moments, and with them the order and any gap."]}, "run_times": {"this_property": ["HSE06 single point with band energies (8 atoms, 80 k-points, bands at 6 k-points, spin-polarised): 46 s on 16 vCPUs (Intel Xeon).", "r²SCAN+rVV10 single point with independent-particle optics (8 atoms, 320 k-points, 80-point k-mesh for the optics, 72 bands, k·p interpolation between the k-points, spin-polarised): 63 s on 16 vCPUs (Intel Xeon).", "r²SCAN+rVV10 single point with independent-particle optics (8 atoms, 320 k-points, 1 k-point for the optics, 22 empty bands, spin-polarised): 65 s on 16 vCPUs (Intel Xeon).", "Together these used 46 vCPU-minutes."]}}